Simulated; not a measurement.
{"formula": "HfMn3P2", "space_group": "C2/m", "property": "orbital make-up of the electronic states", "method": {"name": "r²SCAN, with Löwdin's projections of the states", "program": "our DFT code", "known_error": "In our tests on 61 crystals, our DFT code and VASP agreed within 0.05 eV on a centre and 1 point on a share nine times in ten, but another choice of orbitals often changes a share by 10 to 60% of itself, and typically moves a centre by 0.1 eV, or by 0.3 for an early metal's d and 0.7 for a metal's p."}, "notes": ["Our DFT code projects the states on free atoms' orbitals, made orthogonal by Löwdin's method, and our own script averages over energy, so counts and shares are approximate.", "A shell's centre is the mean energy of the middle 80% of its filled states, over all its element's atoms, and its marks are the means around their 10% and 90% points. Its count includes its share of the bonds, so a formally empty shell has one too.", "Energies are from the Fermi level, and states are counted down to −12 eV, or −17 for Hf 5d and P 3p. A shell may have gaps between its marks, so its centre is a mean and needn't be a level. Weight in a distant band can pull a mark far out, and the centre too.", "Densities of states are of both spins, and are converged to about 5%, except beside narrow peaks and in dips. Those at the Fermi level are averaged over about 0.1 eV, so beside a steep edge they take in its tail.", "The rest of the states lies in shells that aren't named, such as most elements' outer s, or in no orbital, as between the atoms. Most metals' empty p shells aren't projected on, so their neighbours' counts and shares take in part of that weight.", "These states are calculated without spin–orbit coupling, which would split Hf 5d.", "The remaining notes are on the crystal's structure and ground state.", "r²SCAN can give a metal moments that are too large, or that the real one lacks, and can choose the wrong order."], "structure": {"cell": {"a": 15.33, "b": 3.517, "c": 9.301, "beta": 106.67}, "sites": [["Hf", "2a", 0, 0, 0], ["Hf", "4i", 0.151, 0, 0.6979], ["Mn", "2d", 0, 0.5, 0.5], ["Mn", "4i", 0.0444, 0, 0.3458], ["Mn", "4i", 0.2143, 0, 0.3996], ["Mn", "4i", 0.321, 0, 0.0309], ["Mn", "4i", 0.3809, 0, 0.7897], ["P", "4i", 0.2033, 0, 0.1478], ["P", "4i", 0.3599, 0, 0.528], ["P", "4i", 0.4583, 0, 0.2079]], "relaxed_in": "r²SCAN", "starting_structure": "a calculated one from the Alexandria database"}, "values": {"filled_shells": {"Hf 5d": {"electrons_per_atom": 3.2, "centre_eV": -3.14, "lower_mark_eV": -8.5, "upper_mark_eV": -0.6}, "Mn 3d": {"electrons_per_atom": 5.9, "centre_eV": -2.46, "lower_mark_eV": -5.2, "upper_mark_eV": -0.8}, "P 3p": {"electrons_per_atom": 3.8, "centre_eV": -5.25, "lower_mark_eV": -7.2, "upper_mark_eV": -2.5}}, "states_at_the_fermi_level_per_eV_per_atom": 0.43, "mean_states_per_eV_per_atom_in_ranges_from_the_fermi_level": {"−1.5 to 0 eV": 0.73, "−0.3 to 0 eV": 0.42, "0 to 0.3 eV": 0.44, "0 to 1.5 eV": 0.62}, "shares_at_the_fermi_level_percent": {"Mn 3d": 67, "Hf 5d": 17, "P 3p": 8, "the rest": 7}, "states_at_the_fermi_level_per_eV_per_atom_of_its_element": {"Hf 5d": 0.44, "Mn 3d": 0.58, "P 3p": 0.11}}, "ground_state": {"method": "r²SCAN", "program": "our DFT code", "energy_above_hull_meV_per_atom": 85, "magnetic_order": "ferrimagnetic"}, "notes_on_the_results": {"notes": ["Within 1.5 eV of the Fermi level the density of states, per eV and atom and averaged over about 0.1 eV, is highest (1.20) at −1.45 eV. Within 1.5 eV of the Fermi level it is lowest (0.39) at −0.10 eV."]}, "run_times": {"this_property": ["Our DFT code, r²SCAN single point with density of states (18 atoms, 400 k-points, 2,888-point k-mesh for the density of states, spin-polarised): 10 min on 16 vCPUs (Intel Xeon)."]}}